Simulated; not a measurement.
{"formula": "Y3InP", "space_group": "Pnma", "property": "magnetic ground state among collinear orders", "method": {"name": "r²SCAN+rVV10", "program": "dft", "known_error": "On metals with no moment on V to Ni or in an f shell in our tests, it told rightly whether a magnet has a net moment or is an antiferromagnet in 4 of 7, gave moments to 7 of 18 that have no magnetic order, and made weak magnets' moments several times too large. Its competing phases and elements may have used any of our builds. Put on one zero, their energies agreed within 0.13 meV per atom in nine of ten, but about one magnetic run in fifty ended in another state."}, "notes": ["The moments are spins alone, and a site's is that within a sphere whose radius is about 0.4 of its atom's shortest bond.", "A label such as Y1 counts that element's sites, in the structure's order.", "The polarisation is averaged over about 0.1 eV.", "r²SCAN+rVV10 can give a metal moments that are too large, or that the real one lacks, and can choose the wrong order."], "caution": "Some of these results are doubtful; see the notes after them.", "structure": {"cell": {"a": 8.991, "b": 3.993, "c": 14.954}, "sites": [["Y", "4c", 0.0296, 0.25, 0.1108], ["Y", "4c", 0.1646, 0.25, 0.5108], ["Y", "4c", 0.2966, 0.25, 0.7843], ["In", "4c", 0.4248, 0.25, 0.1723], ["P", "4c", 0.1604, 0.25, 0.9441]], "relaxed_in": "r²SCAN+rVV10", "starting_structure": "a calculated one from the Alexandria database"}, "values": {"magnetic_order": "ferromagnetic", "kind_of_order_is_decided_in_this_method": false, "net_moment_μB_per_formula_unit": 0.85, "magnetisation_T": 0.074, "site_moments_μB": {"Y1": 0.12, "Y2": 0.05, "Y3": 0.08, "In": -0.04}, "spin_polarisation_at_fermi_level_percent": 7, "list_of_orders": [{"order": "parallel spins", "energy_meV_per_magnetic_atom": 0}, {"order": "no moments", "energy_meV_per_magnetic_atom": 44}]}, "ground_state": {"method": "r²SCAN+rVV10", "program": "dft", "energy_above_hull_meV_per_atom": 20}, "notes_on_the_results": {"notes": ["By their coarse meshes of k-points, the list's energies can be several meV off.", "The magnetic order is undecided, since a rougher run with opposed spins, which are slight within the atomic spheres, ended near or below parallel spins and wasn't followed up. The values are for the lowest of the other states.", "No state is clearly lower than this one, of those found from seven collinear starts. The list's distances and energies, per magnetic atom, are from rougher runs with fewer k-points, on the structure relaxed from parallel spins. With the two compared states relaxed and with the full k-points, the best other state lies 38 meV per magnetic atom higher. Most of the moment lies outside the spheres of the atoms that count as magnetic, so these energies aren't couplings between those atoms' spins. One rougher run, whose opposed spins are slight within the atomic spheres, ended 2.8 meV per magnetic atom above parallel spins, and isn't counted among the other states. So parallel spins may lead by less or not at all. The atoms that count as magnetic here are 2/3 of the Y."]}}